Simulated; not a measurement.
{"formula": "Pt2Te3Se", "space_group": "C2/m", "property": "plasma frequency and Fermi velocity", "method": {"name": "r²SCAN+rVV10", "program": "The DFT code and BoltzTraP2 26.3.1", "known_error": "In our tests on 28 metals, its plasma frequencies missed the measured ones by 13% in the median and were mostly too high, most of all in the magnets Fe and FeSn, at 1.7 and 2.6 times the measured."}, "notes": ["BoltzTraP2 interpolated the bands from 1662 irreducible k-points. The sums over the Fermi surface are at 300 K, without spin–orbit coupling. The plasma frequency is Drude's, unscreened. All electrons are taken to have one mean free path λ, which isn't calculated. Correlations that make electrons heavier are left out."], "values": {"plasma_frequency_eV": 3.15, "rms_fermi_velocity_1e5_m_per_s": 5.08, "resistivity_times_mean_free_path_1e-16_ohm_m2": 26.9, "lowest_plasma_frequency_eV": 3.07, "highest_plasma_frequency_eV": 3.3, "resistivity_times_mean_free_path_along_best_axis_1e-16_ohm_m2": 25.3, "resistivity_times_mean_free_path_along_worst_axis_1e-16_ohm_m2": 29.7}, "structure": {"cell": {"a": 12.57, "b": 3.976, "c": 12.531, "beta": 113.6}, "sites": [["Pt", "4i", 0.1214, 0, 0.3727], ["Pt", "4i", 0.3753, 0, 0.1263], ["Te", "4i", 0.1109, 0, 0.7258], ["Te", "4i", 0.1429, 0, 0.0243], ["Te", "4i", 0.3549, 0, 0.4769], ["Se", "4i", 0.4014, 0, 0.7685]], "relaxed_in": "r²SCAN+rVV10", "starting_structure": "a calculated one from the Alexandria database"}, "ground_state": {"method": "r²SCAN+rVV10", "program": "dft", "energy_above_hull_meV_per_atom": 16, "magnetic_order": "none"}, "notes_on_the_results": {"notes": ["The plasma frequency is 3.30 eV along b, 3.09 at 2° from [10−1] and 3.07 at 2° from [101], with a root mean square of 3.15. On their own k-mesh, these sums have 0.35 states per eV and atom at the Fermi level.", "The resistivity times λ is 25.3 × 10⁻¹⁶ Ω m² along b, 26.2 at 9° from [10−1] and 29.7 at 8° from [101], with a harmonic mean of 26.9."]}, "run_times": {"this_property": ["r²SCAN+rVV10 single point with band energies, 8 runs (12 atoms, 180 k-points): from 18 s (bands at 82 k-points) to 53 s (bands at 831 k-points) on 16 vCPUs (AMD EPYC), summing to 4.8 min.", "BoltzTraP2, band interpolation and Boltzmann transport, 4 runs (12 atoms, 6 bands): from 4 s (82 irreducible k-points) to 16 s (1,662 irreducible k-points) on 4 vCPUs (AMD EPYC), summing to 31 s.", "Together these used 79 vCPU-minutes."]}}